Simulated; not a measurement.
{"formula": "La7In", "space_group": "Fm-3m", "property": "plasma frequency and Fermi velocity", "method": {"name": "r²SCAN", "program": "The DFT code and BoltzTraP2 26.3.1", "known_error": "In our tests on 28 metals, its plasma frequencies missed the measured ones by 13% in the median and were mostly too high, most of all in the magnets Fe and FeSn, at 1.7 and 2.6 times the measured."}, "notes": ["BoltzTraP2 interpolated the bands from 1240 irreducible k-points. The sums over the Fermi surface are at 300 K, without spin–orbit coupling. The plasma frequency is Drude's, unscreened. All electrons are taken to have one mean free path λ, which isn't calculated. Correlations that make electrons heavier are left out."], "values": {"plasma_frequency_eV": 3.1, "rms_fermi_velocity_1e5_m_per_s": 3.24, "resistivity_times_mean_free_path_1e-16_ohm_m2": 17.5}, "structure": {"cell": {"a": 10.298}, "sites": [["La", "4a", 0, 0, 0], ["La", "24d", 0, 0.25, 0.25], ["In", "4b", 0.5, 0.5, 0.5]], "relaxed_in": "r²SCAN", "starting_structure": "a calculated one from the Alexandria database"}, "ground_state": {"method": "r²SCAN", "program": "dft", "energy_above_hull_meV_per_atom": 47, "magnetic_order": "none"}, "notes_on_the_results": {"notes": ["On their own k-mesh, these sums have 1.19 states per eV and atom at the Fermi level."]}, "run_times": {"this_property": ["r²SCAN single point with band energies, 3 runs (8 atoms, 6×6×6 k-mesh): from 12 s (bands at 20 k-points) to 24 s (bands at 84 k-points) on 4 vCPUs (AMD EPYC), summing to 50 s.", "r²SCAN single point with band energies, 8 runs (8 atoms, 6×6×6 k-mesh): from 8 s (bands at 195 k-points) to 45 s (bands at 1,240 k-points) on 16 vCPUs (AMD EPYC), summing to 2.7 min.", "BoltzTraP2, band interpolation and Boltzmann transport, 6 runs (8 atoms, 9 bands): from 3 s (20 irreducible k-points) to 28 s (1,240 irreducible k-points) on 4 vCPUs (AMD EPYC), summing to 51 s.", "Together these used 49 vCPU-minutes."]}}